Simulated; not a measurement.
{"formula": "NiTiSnSe3", "space_group": "P2_1/m", "property": "electric field gradients and quadrupole couplings", "method": {"name": "r²SCAN+rVV10", "program": "our DFT code", "known_error": "In our tests on 74 crystals, 83 quadrupole couplings of various elements lay typically 10% from the measured ones, and within 25% four times in five, though small ones can be far off."}, "notes": ["The gradients are for atoms at rest. Vzz is the tensor's principal value of largest size. A coupling is the size of eQVzz/h, for the isotope's tabulated quadrupole moment Q (Stone, IAEA, INDC(NDS)-0833, 2021). A site's number counts its element's sites in the structure's order.", "Spin–orbit coupling is left out, which can move the gradients at and beside Sn. In our tests it moved some heavy elements' by next to nothing, and Bi's in Bi₂Se₃ by over half.", "The gradient at Ni is less sure than the known error says. In our repeats of gradients over 0.3 × 10²¹ V/m² that passed our other checks, our DFT code's and VASP's sizes differed by over a quarter at 17 of 48 sites of Ni and 12 of 44 of Ir, against 4% of all others."], "caution": "Some of these results are doubtful; see the notes after them.", "structure": {"cell": {"a": 7.536, "b": 3.652, "c": 9.602, "beta": 108.52}, "sites": [["Ni", "2e", 0.0544, 0.25, 0.1168], ["Ti", "2e", 0.6804, 0.25, 0.6552], ["Sn", "2e", 0.1942, 0.25, 0.8285], ["Se", "2e", 0.0871, 0.25, 0.3681], ["Se", "2e", 0.5659, 0.25, 0.3661], ["Se", "2e", 0.7447, 0.25, 0.9269]], "relaxed_in": "r²SCAN+rVV10", "starting_structure": "a calculated one from the Alexandria database"}, "values": {"sites": {"Ni": {"Vzz_1e21_V_per_m2": 1.89, "asymmetry": 0.14, "isotope": "61Ni", "quadrupole_coupling_size_MHz": 7.42, "highest_NQR_line_MHz": 3.72}, "Ti": {"Vzz_1e21_V_per_m2": -2.02, "asymmetry": 0.3, "Vzz_axis": "at 39° to its shortest bond (to Se)", "isotope": "49Ti", "quadrupole_coupling_size_MHz": 12.0, "highest_NQR_line_MHz": 2.56}, "Sn": {"Vzz_1e21_V_per_m2": -12.8, "asymmetry": 0.77}, "Se1": {"Vzz_1e21_V_per_m2": 16.0, "asymmetry": 0.49}, "Se2": {"Vzz_1e21_V_per_m2": -0.63, "asymmetry": 0.72}, "Se3": {"Vzz_1e21_V_per_m2": 8.06, "asymmetry": 0.55}}}, "ground_state": {"method": "r²SCAN+rVV10", "program": "our DFT code", "energy_above_hull_meV_per_atom": 110, "magnetic_order": "none"}, "notes_on_the_results": {"notes": ["At Ni, Sn, Se1, Se2 and Se3, a coarser mesh of k-points may change the gradient by up to a quarter, or by 0.04 × 10²¹ V/m² where it is small.", "The remaining notes are on the crystal's structure and ground state.", "The ground state's bands, in r²SCAN+rVV10, touch or overlap only slightly, and that functional can close a real gap."]}, "run_times": {"this_property": ["Our DFT code, r²SCAN+rVV10 single point with electric field gradients, 2 runs (12 atoms): 18 s (360 k-points) and 60 s (756 k-points) on 16 vCPUs."]}}